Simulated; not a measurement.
{"formula": "Cu2ZnSnSe4", "space_group": "I-42m", "property": "the optical frequencies, with the atoms that move in each", "method": {"name": "lattice dynamics at Γ, starting from the crystal as relaxed in r²SCAN+D3", "program": "our DFT code", "run_in": "r²SCAN+D3", "as_run": ["Our DFT code calculated the vibrations at Γ by perturbation theory in r²SCAN+D3, for the relaxed crystal."], "in_general": "The harmonic frequencies at the zone centre of the primitive cell are calculated in the ground state's own method and magnetic order, for a metal or an insulator. They leave out the longitudinal shift, anharmonicity and the rest of the zone, so they can't show that a crystal is stable. Against 15 or more crystals' measurements, r²SCAN's and HSE06's highest frequency was typically 2 or 3% off, more if soft. Our DFT code gives the force constants, or VASP the forces on displaced atoms, from which our own scripts take them. The scripts impose the crystal's symmetry and the acoustic sum rule, and find the modes."}, "notes": ["Our DFT code calculated the vibrations at Γ by perturbation theory in r²SCAN+D3, for the relaxed crystal."], "values": {"lowest_optical_vibration_at_Γ_in_cm⁻¹": 57, "highest_vibration_at_Γ_without_the_longitudinal_shift_in_cm⁻¹": 233}, "structure": {"cell": {"a": 5.656, "c": 11.353}, "sites": [["Cu", "4d", 0, 0.5, 0.25], ["Zn", "2a", 0, 0, 0], ["Sn", "2b", 0, 0, 0.5], ["Se", "8i", 0.2408, 0.2408, 0.1344]], "relaxed_in": "r²SCAN+D3", "starting_structure": "a calculated one from the Materials Project"}, "notes_on_the_results": {"notes": ["Optical vibrations at Γ in cm⁻¹, each with the element that has the largest share of its kinetic energy: 57 (×2, 37% Se), 67 (73% Cu), 80 (34% Sn), 85 (×2, 36% Se), 151 (79% Cu), 155 (×2, 60% Cu), 178 (100% Se), 180 (100% Se), 188 (×2, 49% Se), 192 (100% Se), 202 (×2, 62% Se), 209 (73% Se), 222 (×2, 60% Se), 224 (51% Zn), 233 (60% Se).", "Each element's frequency in cm⁻¹, if one of its atoms moved in every primitive cell, all in step, with the other atoms held, as a root mean square over sites and directions: Cu 135, Zn 155, Sn 156 and Se 171. The root mean square of all the frequencies at Γ, with the three acoustic ones as zero, is 158 cm⁻¹."], "on_the_method": {"caveats": ["This is the stannite ordering. Neutron studies find the kesterite ordering, with Cu and Zn partly mixed."]}}, "run_times": {"this_calculation": ["Our DFT code, r²SCAN+D3 DFPT Γ-point phonons with their ground state (8 atoms, 600 k-points): 17 min on 16 vCPUs (AMD EPYC)."]}}